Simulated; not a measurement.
{"formula": "PbEu2S3", "space_group": "P-3m1", "property": "Mössbauer parameters", "of": {"nucleus": "151Eu"}, "method": {"name": "r²SCAN+rVV10", "program": "dft", "known_error": "In our tests its isomer shifts missed 26 measured ones by 1.3 mm/s on average, of a range of 14."}, "notes": ["The parameters are for atoms at rest. Velocities are for the γ ray of 21.54 keV. The coupling is eQVzz, for the ground level's tabulated quadrupole moment Q of +903 mb (Stone, IAEA, INDC(NDS)-0833, 2021).", "The isomer shift is against EuF₃, from the density at the nucleus by a straight line that is fitted to the measured shifts of 26 sites. It spreads the shifts of Eu(II) about half as widely again as they are measured. For Eu(III) it has held only in oxides and a fluoride. Beside Cl and Br, r²SCAN left that ion partly divalent, and its shift 4 mm/s too low. We haven't compared this nucleus's calculated couplings with measured ones.", "Spin–orbit coupling is left out, which can move the gradients at and beside Pb and Eu. In our tests it moved some heavy elements' by next to nothing, and Bi's in Bi₂Se₃ by over half.", "The gradients are those of the magnetic state, whose order, uneven filling of the orbitals or slight distortion can give a site a gradient or an asymmetry that the structure's symmetry forbids.", "In a metal, Eu that is really trivalent or of intermediate valence can come out too nearly divalent, with a shift that is several mm/s too low.", "The remaining notes are on the crystal's structure and ground state.", "r²SCAN can make the volume of a compound of divalent Eu 5% too small."], "caution": "The crystal's structure or ground state is in some doubt; see the notes after the results.", "values": {"sites": {"Eu": {"isomer_shift_mm_per_s": -10.7, "quadrupole_coupling_mm_per_s": 0.85, "Vzz_1e21_V_per_m2": 0.68, "asymmetry": 0, "Vzz_axis": "along c"}}}, "structure": {"cell": {"a": 4.159, "c": 10.251}, "sites": [["Pb", "1a", 0, 0, 0], ["Eu", "2d", "1/3", "2/3", 0.3357], ["S", "1b", 0, 0, 0.5], ["S", "2d", "1/3", "2/3", 0.8254]], "relaxed_in": "r²SCAN+rVV10", "starting_structure": "a calculated one from the Open Quantum Materials Database"}, "ground_state": {"method": "r²SCAN+rVV10", "program": "dft", "energy_above_hull_meV_per_atom": 18, "magnetic_order": "ferromagnetic", "kind_of_order_is_decided_in_this_method": false}, "notes_on_the_results": {"notes": ["No hyperfine field is given, since in our tests at Eu and Gd its contact part was 3 to 8 times the whole measured field.", "The remaining notes are on the crystal's structure and ground state.", "The magnetic order is undecided, since the lowest states are too close to rank with confidence.", "r²SCAN puts europium's filled 4f states too high, which often closes a gap, and then makes its magnetic order unreliable. In that functional the crystal's electrons nearly fill whole bands, so the real one may well be a semiconductor.", "Spin–orbit coupling takes the ground state's density of states at the Fermi level from 0.10 to 0.43 per eV per atom.", "r²SCAN+rVV10 can choose the wrong magnetic order in a metal."]}, "run_times": {"this_property": ["r²SCAN+rVV10 single point with electric field gradients, 2 runs (6 atoms, spin-polarised): 42 s (1,125 k-points) and 61 s (3,087 k-points) on 16 vCPUs (Intel Xeon)."]}}